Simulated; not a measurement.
{"formula": "Ti6CuGa2", "space_group": "P-62m", "property": "magnetic moments under pressure", "method": {"name": "r²SCAN, from cells of slightly less and more volume with the shape and atoms relaxed, at 0 K", "program": "dft", "known_error": "In our tests of r²SCAN on three strongly magnetic metals, the net moment's fall with pressure was within 12% of the measured one in two of them, but three times too small in YFe₂, and in 29 crystals whose d ln m/d ln V was 1 or more, another meta-GGA found no magnetic order in half, and typically differed by a factor of two in the rest."}, "notes": ["The remaining notes are on the crystal's structure and ground state.", "r²SCAN can give a metal moments that are too large, or that the real one lacks, and can choose the wrong order."], "caution": "Some of these results are doubtful; see the notes after them.", "values": {"log_moment_slope_with_log_volume": 3.77, "hydrostatic_bulk_modulus_GPa": 124}, "structure": {"cell": {"a": 7.3, "c": 3.153}, "sites": [["Ti", "3f", 0.396, 0, 0], ["Ti", "3g", 0.7334, 0, 0.5], ["Cu", "1a", 0, 0, 0], ["Ga", "2d", "1/3", "2/3", 0.5]], "relaxed_in": "r²SCAN", "starting_structure": "a calculated one from the Alexandria database"}, "ground_state": {"method": "r²SCAN", "program": "dft", "energy_above_hull_meV_per_atom": 51, "magnetic_order": "antiferromagnetic"}, "notes_on_the_results": {"notes": ["With 2% less and more volume (steps of 0.02 in ln V), and the shape and atoms relaxed, in the same magnetic order, the pressure changes by +2.58 and −2.37 GPa, which is a bulk modulus of 124 GPa. Each 1% of volume changes a by 0.29% and c by 0.41%.", "The integral of the spin density's size, which is 0.41 μB per atom, changes by −7.71% when squeezed and by +7.36% when stretched, so d ln m/d ln V is 3.77.", "Its elastic constants didn't settle whether the structure is mechanically stable, and these results are for it with its symmetry kept."]}, "run_times": {"this_property": ["r²SCAN relaxation in a fixed cell, 7 runs (18 atoms, 392 k-points, spin-polarised): from 46 s (1 step) to 4.1 min (4 steps) on 16 vCPUs (Intel Xeon), summing to 13 min."]}}